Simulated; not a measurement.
{"formula": "C12H16Cu3N16O2", "space_group": "C2/m", "property": "effective masses", "method": {"name": "r²SCAN+rVV10 without spin–orbit coupling or phonons, as the bare bands' conductivity masses, averaged over each edge's carriers at 300 K", "program": "The DFT code and BoltzTraP2 26.3.1"}, "notes": ["A carrier's mass is the harmonic mean over directions.", "The distance to the next band is the least at one k-point, among the states within 0.1 eV of the edge.", "The moments are held in their order, which a real crystal may have lost at 300 K. Another order, even of nearly the same energy, can halve or double a heavy mass.", "Values are capped at 50 mₑ. A heavier mass is only rough, and the interpolation's noise can make it far too light.", "The remaining notes are on the crystal's structure and ground state.", "Without a U, the gap in r²SCAN+rVV10 of a compound with moments on an open d shell can be several times too narrow.", "r²SCAN+rVV10 can choose the wrong magnetic order, or give one to a crystal that really has none."], "caution": "Some of these results are doubtful; see the notes after them.", "structure": {"cell": {"a": 7.525, "b": 17.185, "c": 7.655, "beta": 110.91}, "sites": [["Cu", "2a", 0, 0, 0], ["Cu", "4h", 0, 0.2693, 0.5], ["C", "8j", 0.0242, 0.1389, 0.7694], ["C", "8j", 0.1899, 0.4324, 0.2334], ["C", "8j", 0.2349, 0.1385, 0.8351], ["O", "4i", 0.266, 0, 0.8504], ["N", "8j", 0.0846, 0.0853, 0.19], ["N", "8j", 0.0865, 0.1923, 0.3441], ["N", "8j", 0.2328, 0.3295, 0.6306], ["N", "8j", 0.2344, 0.3939, 0.7221], ["H", "8j", 0.0363, 0.4283, 0.2], ["H", "8j", 0.2054, 0.3598, 0.012], ["H", "8j", 0.2184, 0.3094, 0.2181], ["H", "8j", 0.2566, 0.4373, 0.3863]], "relaxed_in": "r²SCAN+rVV10", "starting_structure": "a measured one from the Crystallography Open Database"}, "values": {"electron_mass_mₑ": "over 50", "electron_masses_by_direction_mₑ": {"along b": "over 50", "at 3° from a": "over 50", "at 3° from the normal to the ab plane": "over 50"}, "electron_density_of_states_mass_mₑ": 17, "effective_density_of_conduction_states_at_300_K_per_cm3": 1.7e+21, "distance_to_the_next_conduction_band_of_its_spin_eV": 2.08, "hole_mass_mₑ": 29, "hole_masses_by_direction_mₑ": {"along a": 14, "along b": 43, "normal to the ab plane": "over 50"}, "hole_density_of_states_mass_mₑ": 20, "effective_density_of_valence_states_at_300_K_per_cm3": 2.3e+21, "distance_to_the_next_valence_band_of_its_spin_eV": 0.0}, "ground_state": {"method": "r²SCAN+rVV10", "program": "dft", "energy_above_hull_meV_per_atom": 281, "magnetic_order": "antiferromagnetic"}, "notes_on_the_results": {"notes": ["Electrons: 120 mₑ along b, 260 at 3° from a and 2200 at 3° from the normal to the ab plane, with a harmonic mean of 240. Their density-of-states mass, with all bands and valleys, is 16.8 mₑ. At the edge's own wavevector, the next band of its spin lies 2.17 eV higher. Among the states within 0.1 eV of the edge, that vertical distance falls to about 2.08 eV.", "Holes: 13.8 mₑ along a, 42.8 along b and 140 normal to the ab plane, with a harmonic mean of 29.2. Their density-of-states mass, with all bands and valleys, is 20.5 mₑ. At the edge's own wavevector, the next band of its spin lies 0.02 eV lower. Among the states within 0.1 eV of the edge, that vertical distance falls to zero.", "The gap of these bands, 0.66 eV, is well under HSE06's, 2.53, but HSE06 can overstate the gaps of such compounds, so either may be the nearer.", "The magnetic cell is twice as large as the crystal's primitive cell. That folds the bands, so the next band can be the same one, brought from another wavevector.", "A check of the slopes at some points suggests that the interpolation makes the holes about 8% too heavy.", "The remaining notes are on the crystal's structure and ground state.", "The spins lie 7.5 Å or more apart and hardly couple, so they would be paramagnetic at all but the lowest temperatures."], "on_the_method": {"known_error": "We have no test on magnets or on bands as narrow as its electrons' and holes', whose masses depend strongly on the functional, and whose real carriers often hop as small polarons."}}, "run_times": {"this_property": ["r²SCAN+rVV10 single point with band energies, 5 runs (98 atoms, 60 k-points, spin-polarised): from 57 s (bands at 2 k-points) to 8.4 min (bands at 320 k-points) on 16 vCPUs (AMD EPYC), summing to 20 min.", "BoltzTraP2, band interpolation and Boltzmann transport (98 atoms, 18 bands, 33 irreducible k-points): 3 s on 4 vCPUs (AMD EPYC).", "Together these used 5.3 vCPU-hours."]}}